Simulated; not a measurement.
{"material": "amorphous Ta₀.₆Al₀.₄O₁.₈N₀.₂ on 4H-SiC", "family": "amorphous insulators on GaN and silicon carbide", "design": {"channel": "4H-SiC", "host": "Ta", "guest": "Al", "share": 0.4, "nitrogen": 0.1}, "what": "one periodic stack of amorphous Ta₀.₆Al₀.₄O₁.₈N₀.₂ and 4H-SiC(0001), with two interfaces", "formula": "Al13Ta20C120H24N7O71Si120", "method": "Quenched from the melt with the learned potential PET-MAD, and partly relaxed in r²SCAN with the channel's inner planes held. The barriers use this stack's line-up, HSE06 edges for the channel, and dielectric-dependent PBE0 edges for the vibrating glass. The channel is two mirrored halves, whose backs are capped with hydrogen and face each other across a gap.", "check_against_measurements": {"summary": "Barriers for holes were compared with 18 photoemission values from three groups, mostly of simple oxides on GaN. A change of insulator within one group's values was 0.63 eV off, against 1.03 eV for predicting no change, but among the metal oxides alone it was hardly better than predicting no change. Barriers for electrons failed the same check (1.6 eV off, no better than no change), and oxynitrides, the interface's own dipole and the other properties are unchecked.", "properties": {"barrier for holes": {"bar": "missed, with an error in a change of 0.63 eV, where 0.5 was allowed and predicting no change gives 1.03", "least_change_taken_as_resolved": "0.65 eV"}}, "failed": {"barrier for electrons": "an error in a change of 1.63 eV, against a bar of 0.50 and 1.60 for predicting no change"}}, "known_limit": "Against 12 measured cases on GaN and SiC, ten of this method's conduction edges were within about 0.8 eV, as often high as low. MgO's was about 3 eV too low, and that of an oxide of Al and Ti 1.5 eV too high. So a change in the barrier for electrons between insulators was no better than predicting none.", "caveats": ["By our own rule, a cell is partly crystallised if its cations' strongest Bragg peak is over half a perfect crystal's. Glassy ones have 0.15 to 0.4 of it, and some lie between.", "The hybrid's gaps of these glasses can miss those of real films by about 2 eV either way. Silica's is 9.9 eV against a measured 8.9 (Afanas'ev and Stesmans, 2000), and MgO's barriers on GaN are 2.3 eV for holes and 0.1 for electrons, against a measured 1.2 and 2.8 (Supardan and colleagues, 2019)."], "quench_ps": 13.8, "partly_crystallised": false, "strongest_bragg_peak_of_the_cations": 0.312, "barriers_ev": {"electrons": 0.088, "holes": 2.229}, "r2scan_gap_at_one_k_point_ev": 2.195, "largest_force_left_ev_angstrom": 0.073, "structure_from_learned_potential": {"lattice_angstrom": [[9.228, 5.328, 0.0], [-9.228, 5.328, 0.0], [0.0, 0.0, 44.312]], "sites_fractional": [["Si", 0.0071, 0.5051, 0.618], ["Si", 0.1676, 0.8375, 0.6186], ["Si", 0.0083, 0.0063, 0.6195], ["Si", 0.1694, 0.3372, 0.6181], ["Si", 0.3389, 0.6749, 0.6184], ["Si", 0.3359, 0.1745, 0.6194], ["Si", 0.5036, 0.5042, 0.6178], ["Si", 0.6677, 0.837, 0.6188], ["Si", 0.5062, 0.0065, 0.6185], ["Si", 0.6664, 0.3382, 0.618], ["Si", 0.8414, 0.6789, 0.6212], ["Si", 0.838, 0.1775, 0.6182], ["C", 0.1705, 0.6728, 0.604], ["C", 0.3368, 0.0053, 0.606], ["C", 0.1701, 0.1717, 0.604], ["C", 0.3361, 0.5055, 0.6047], ["C", 0.504, 0.8399, 0.6037], ["C", 0.5014, 0.3368, 0.6034], ["C", 0.6716, 0.6722, 0.605], ["C", 0.8379, 0.0062, 0.6064], ["C", 0.6697, 0.1724, 0.6039], ["C", 0.8372, 0.5065, 0.6062], ["C", 0.0046, 0.84, 0.604], ["C", 0.0043, 0.3385, 0.6033], ["Si", 0.1671, 0.6677, 0.5616], ["Si", 0.3337, 0.0008, 0.5623], ["Si", 0.1672, 0.1672, 0.5617], ["Si", 0.3336, 0.5008, 0.5619], ["Si", 0.5005, 0.8344, 0.5615], ["Si", 0.4999, 0.3335, 0.5614], ["Si", 0.6679, 0.6677, 0.5622], ["Si", 0.8343, 0.001, 0.5625], ["Si", 0.667, 0.1674, 0.5615], ["Si", 0.8339, 0.5015, 0.5625], ["Si", 0.0006, 0.8343, 0.5618], ["Si", 0.0006, 0.334, 0.5613], ["C", 0.1667, 0.5, 0.5475], ["C", 0.3333, 0.8333, 0.5475], ["C", 0.1667, 1.0, 0.5475], ["C", 0.3333, 0.3333, 0.5475], ["C", 0.5, 0.6667, 0.5475], ["C", 0.5, 0.1667, 0.5475], ["C", 0.6667, 0.5, 0.5475], ["C", 0.8333, 0.8333, 0.5475], ["C", 0.6667, 1.0, 0.5475], ["C", 0.8333, 0.3333, 0.5475], ["C", 0.0, 0.6667, 0.5475], ["C", 0.0, 0.1667, 0.5475], ["Si", 0.1667, 0.5, 0.5048], ["Si", 0.3333, 0.8333, 0.5048], ["Si", 0.1667, 1.0, 0.5048], ["Si", 0.3333, 0.3333, 0.5048], ["Si", 0.5, 0.6667, 0.5048], ["Si", 0.5, 0.1667, 0.5048], ["Si", 0.6667, 0.5, 0.5048], ["Si", 0.8333, 0.8333, 0.5048], ["Si", 0.6667, 1.0, 0.5048], ["Si", 0.8333, 0.3333, 0.5048], ["Si", 0.0, 0.6667, 0.5048], ["Si", 0.0, 0.1667, 0.5048], ["C", 0.1667, 0.6667, 0.4906], ["C", 0.3333, 0.0, 0.4906], ["C", 0.1667, 0.1667, 0.4906], ["C", 0.3333, 0.5, 0.4906], ["C", 0.5, 0.8333, 0.4906], ["C", 0.5, 0.3333, 0.4906], ["C", 0.6667, 0.6667, 0.4906], ["C", 0.8333, 0.0, 0.4906], ["C", 0.6667, 0.1667, 0.4906], ["C", 0.8333, 0.5, 0.4906], ["C", 0.0, 0.8333, 0.4906], ["C", 0.0, 0.3333, 0.4906], ["Si", 0.1667, 0.6667, 0.448], ["Si", 0.3333, 0.0, 0.448], ["Si", 0.1667, 0.1667, 0.448], ["Si", 0.3333, 0.5, 0.448], ["Si", 0.5, 0.8333, 0.448], ["Si", 0.5, 0.3333, 0.448], ["Si", 0.6667, 0.6667, 0.448], ["Si", 0.8333, 0.0, 0.448], ["Si", 0.6667, 0.1667, 0.448], ["Si", 0.8333, 0.5, 0.448], ["Si", 0.0, 0.8333, 0.448], ["Si", 0.0, 0.3333, 0.448], ["C", 1.0, 0.5, 0.4339], ["C", 0.1667, 0.8333, 0.4339], ["C", 0.0, 0.0, 0.4339], ["C", 0.1667, 0.3333, 0.4339], ["C", 0.3333, 0.6667, 0.4339], ["C", 0.3333, 0.1667, 0.4339], ["C", 0.5, 0.5, 0.4339], ["C", 0.6667, 0.8333, 0.4339], ["C", 0.5, 1.0, 0.4339], ["C", 0.6667, 0.3333, 0.4339], ["C", 0.8333, 0.6667, 0.4339], ["C", 0.8333, 0.1667, 0.4339], ["Si", 1.0, 0.5, 0.3912], ["Si", 0.1667, 0.8333, 0.3912], ["Si", 0.0, 0.0, 0.3912], ["Si", 0.1667, 0.3333, 0.3912], ["Si", 0.3333, 0.6667, 0.3912], ["Si", 0.3333, 0.1667, 0.3912], ["Si", 0.5, 0.5, 0.3912], ["Si", 0.6667, 0.8333, 0.3912], ["Si", 0.5, 1.0, 0.3912], ["Si", 0.6667, 0.3333, 0.3912], ["Si", 0.8333, 0.6667, 0.3912], ["Si", 0.8333, 0.1667, 0.3912], ["C", 0.1667, 0.6667, 0.3769], ["C", 0.3333, 0.0, 0.3769], ["C", 0.1667, 0.1667, 0.3769], ["C", 0.3333, 0.5, 0.3769], ["C", 0.5, 0.8333, 0.3769], ["C", 0.5, 0.3333, 0.3769], ["C", 0.6667, 0.6667, 0.3769], ["C", 0.8333, 0.0, 0.3769], ["C", 0.6667, 0.1667, 0.3769], ["C", 0.8333, 0.5, 0.3769], ["C", 0.0, 0.8333, 0.3769], ["C", 0.0, 0.3333, 0.3769], ["H", 0.1667, 0.6667, 0.3528], ["H", 0.3333, 0.0, 0.3528], ["H", 0.1667, 0.1667, 0.3528], ["H", 0.3333, 0.5, 0.3528], ["H", 0.5, 0.8333, 0.3528], ["H", 0.5, 0.3333, 0.3528], ["H", 0.6667, 0.6667, 0.3528], ["H", 0.8333, 0.0, 0.3528], ["H", 0.6667, 0.1667, 0.3528], ["H", 0.8333, 0.5, 0.3528], ["H", 0.0, 0.8333, 0.3528], ["H", 0.0, 0.3333, 0.3528], ["Si", 0.0018, 0.4981, 0.9996], ["Si", 0.1643, 0.8318, 0.0018], ["Si", 0.9925, 0.9938, 0.9992], ["Si", 0.164, 0.3315, 0.9991], ["Si", 0.3337, 0.6728, 0.9977], ["Si", 0.3321, 0.1687, 0.9996], ["Si", 0.496, 0.4992, 0.0023], ["Si", 0.6638, 0.8332, 0.0005], ["Si", 0.4957, 0.0019, 0.9978], ["Si", 0.664, 0.3341, 0.0005], ["Si", 0.8301, 0.6642, 0.0013], ["Si", 0.8341, 0.1667, 0.9995], ["C", 0.1669, 0.6663, 0.0141], ["C", 0.3318, 0.0018, 0.0139], ["C", 0.163, 0.1642, 0.0128], ["C", 0.3294, 0.5017, 0.0133], ["C", 0.4989, 0.837, 0.0132], ["C", 0.4979, 0.3335, 0.0152], ["C", 0.6641, 0.6662, 0.0151], ["C", 0.8298, 0.9985, 0.0143], ["C", 0.6641, 0.166, 0.0127], ["C", 0.8331, 0.4989, 0.0138], ["C", 0.9972, 0.8308, 0.0146], ["C", 0.0002, 0.3321, 0.0147], ["Si", 0.1671, 0.6662, 0.0567], ["Si", 0.3335, 0.0006, 0.0567], ["Si", 0.1657, 0.1661, 0.0562], ["Si", 0.332, 0.5006, 0.0565], ["Si", 0.4997, 0.8344, 0.0563], ["Si", 0.4996, 0.3332, 0.0573], ["Si", 0.6664, 0.6668, 0.0573], ["Si", 0.8328, 0.9999, 0.0567], ["Si", 0.6659, 0.166, 0.0562], ["Si", 0.8335, 0.4997, 0.0567], ["Si", 0.9994, 0.833, 0.057], ["Si", 0.0005, 0.3331, 0.0568], ["C", 0.1667, 0.5, 0.0709], ["C", 0.3333, 0.8333, 0.0709], ["C", 0.1667, 1.0, 0.0709], ["C", 0.3333, 0.3333, 0.0709], ["C", 0.5, 0.6667, 0.0709], ["C", 0.5, 0.1667, 0.0709], ["C", 0.6667, 0.5, 0.0709], ["C", 0.8333, 0.8333, 0.0709], ["C", 0.6667, 1.0, 0.0709], ["C", 0.8333, 0.3333, 0.0709], ["C", 0.0, 0.6667, 0.0709], ["C", 0.0, 0.1667, 0.0709], ["Si", 0.1667, 0.5, 0.1136], ["Si", 0.3333, 0.8333, 0.1136], ["Si", 0.1667, 1.0, 0.1136], ["Si", 0.3333, 0.3333, 0.1136], ["Si", 0.5, 0.6667, 0.1136], ["Si", 0.5, 0.1667, 0.1136], ["Si", 0.6667, 0.5, 0.1136], ["Si", 0.8333, 0.8333, 0.1136], ["Si", 0.6667, 1.0, 0.1136], ["Si", 0.8333, 0.3333, 0.1136], ["Si", 0.0, 0.6667, 0.1136], ["Si", 0.0, 0.1667, 0.1136], ["C", 0.1667, 0.6667, 0.1279], ["C", 0.3333, 0.0, 0.1279], ["C", 0.1667, 0.1667, 0.1279], ["C", 0.3333, 0.5, 0.1279], ["C", 0.5, 0.8333, 0.1279], ["C", 0.5, 0.3333, 0.1279], ["C", 0.6667, 0.6667, 0.1279], ["C", 0.8333, 0.0, 0.1279], ["C", 0.6667, 0.1667, 0.1279], ["C", 0.8333, 0.5, 0.1279], ["C", 0.0, 0.8333, 0.1279], ["C", 0.0, 0.3333, 0.1279], ["Si", 0.1667, 0.6667, 0.1705], ["Si", 0.3333, 0.0, 0.1705], ["Si", 0.1667, 0.1667, 0.1705], ["Si", 0.3333, 0.5, 0.1705], ["Si", 0.5, 0.8333, 0.1705], ["Si", 0.5, 0.3333, 0.1705], ["Si", 0.6667, 0.6667, 0.1705], ["Si", 0.8333, 0.0, 0.1705], ["Si", 0.6667, 0.1667, 0.1705], ["Si", 0.8333, 0.5, 0.1705], ["Si", 0.0, 0.8333, 0.1705], ["Si", 0.0, 0.3333, 0.1705], ["C", 1.0, 0.5, 0.1845], ["C", 0.1667, 0.8333, 0.1845], ["C", 0.0, 0.0, 0.1845], ["C", 0.1667, 0.3333, 0.1845], ["C", 0.3333, 0.6667, 0.1845], ["C", 0.3333, 0.1667, 0.1845], ["C", 0.5, 0.5, 0.1845], ["C", 0.6667, 0.8333, 0.1845], ["C", 0.5, 1.0, 0.1845], ["C", 0.6667, 0.3333, 0.1845], ["C", 0.8333, 0.6667, 0.1845], ["C", 0.8333, 0.1667, 0.1845], ["Si", 1.0, 0.5, 0.2273], ["Si", 0.1667, 0.8333, 0.2273], ["Si", 0.0, 0.0, 0.2273], ["Si", 0.1667, 0.3333, 0.2273], ["Si", 0.3333, 0.6667, 0.2273], ["Si", 0.3333, 0.1667, 0.2273], ["Si", 0.5, 0.5, 0.2273], ["Si", 0.6667, 0.8333, 0.2273], ["Si", 0.5, 1.0, 0.2273], ["Si", 0.6667, 0.3333, 0.2273], ["Si", 0.8333, 0.6667, 0.2273], ["Si", 0.8333, 0.1667, 0.2273], ["C", 0.1667, 0.6667, 0.2415], ["C", 0.3333, 0.0, 0.2415], ["C", 0.1667, 0.1667, 0.2415], ["C", 0.3333, 0.5, 0.2415], ["C", 0.5, 0.8333, 0.2415], ["C", 0.5, 0.3333, 0.2415], ["C", 0.6667, 0.6667, 0.2415], ["C", 0.8333, 0.0, 0.2415], ["C", 0.6667, 0.1667, 0.2415], ["C", 0.8333, 0.5, 0.2415], ["C", 0.0, 0.8333, 0.2415], ["C", 0.0, 0.3333, 0.2415], ["H", 0.1667, 0.6667, 0.2657], ["H", 0.3333, 0.0, 0.2657], ["H", 0.1667, 0.1667, 0.2657], ["H", 0.3333, 0.5, 0.2657], ["H", 0.5, 0.8333, 0.2657], ["H", 0.5, 0.3333, 0.2657], ["H", 0.6667, 0.6667, 0.2657], ["H", 0.8333, 0.0, 0.2657], ["H", 0.6667, 0.1667, 0.2657], ["H", 0.8333, 0.5, 0.2657], ["H", 0.0, 0.8333, 0.2657], ["H", 0.0, 0.3333, 0.2657], ["O", 0.9524, 0.3335, 0.9082], ["Ta", 0.523, 0.6382, 0.7737], ["O", 0.0188, 0.69, 0.7053], ["O", 0.1823, 0.4491, 0.7936], ["Ta", 0.5208, 0.835, 0.6864], ["O", 0.3468, 0.4947, 0.9171], ["O", 0.6495, 0.3394, 0.9635], ["O", 0.5325, 0.7054, 0.7129], ["O", 0.125, 0.5142, 0.7054], ["O", 0.5413, 0.4852, 0.7591], ["O", 0.1656, 0.9103, 0.8617], ["Ta", 0.6683, 0.179, 0.6847], ["O", 0.7126, 0.292, 0.7864], ["N", 0.7096, 0.778, 0.7597], ["O", 0.3308, 0.1893, 0.6562], ["Ta", 0.1322, 0.9774, 0.899], ["O", 0.8642, 0.711, 0.6568], ["O", 0.9925, 0.1657, 0.8084], ["O", 0.5039, 0.4918, 0.6539], ["Ta", 0.9659, 0.7039, 0.7858], ["O", 0.0126, 0.1941, 0.699], ["O", 0.2847, 0.6963, 0.8978], ["O", 0.8048, 0.4997, 0.9105], ["Al", 0.4904, 0.1663, 0.9352], ["O", 0.8494, 0.8626, 0.705], ["O", 0.3484, 0.8252, 0.7063], ["Al", 0.994, 0.8518, 0.6824], ["Al", 0.9946, 0.33, 0.9459], ["O", 0.4557, 0.499, 0.8619], ["O", 0.2329, 0.1676, 0.8299], ["Ta", 0.5045, 0.3682, 0.6857], ["O", 0.0117, 0.0446, 0.8691], ["Al", 0.1632, 0.0409, 0.7475], ["Ta", 0.3067, 0.5264, 0.8751], ["O", 0.3143, 0.0734, 0.77], ["Al", 0.8175, 0.8188, 0.944], ["O", 0.1701, 0.8241, 0.9649], ["O", 0.1017, 0.7256, 0.8178], ["O", 0.6473, 0.6601, 0.9222], ["Ta", 0.2255, 0.6393, 0.8006], ["N", 0.3551, 0.7, 0.9585], ["Ta", 0.6784, 0.1544, 0.8157], ["O", 0.0096, 0.4855, 0.9634], ["Ta", 0.0578, 0.2695, 0.7713], ["O", 0.8436, 0.2123, 0.6549], ["O", 0.8313, 0.8805, 0.8255], ["Ta", 0.2918, 0.8208, 0.9348], ["N", 0.5168, 0.3494, 0.8077], ["O", 0.4873, 0.498, 0.9648], ["O", 0.5436, 0.2204, 0.7059], ["Al", 0.0912, 0.1874, 0.8435], ["O", 0.0348, 0.5052, 0.6547], ["O", 0.033, 0.0114, 0.6565], ["O", 0.5577, 0.6305, 0.8128], ["Ta", 0.8003, 0.3364, 0.8872], ["Al", 0.1704, 0.1742, 0.682], ["Al", 0.3132, 0.3148, 0.9364], ["O", 0.4793, 0.0687, 0.8252], ["O", 0.644, 0.2066, 0.9098], ["Ta", 0.1475, 0.7144, 0.867], ["N", 0.3462, 0.6996, 0.6567], ["O", 0.9659, 0.9628, 0.9634], ["O", 0.4748, 0.0079, 0.9601], ["Ta", 0.6661, 0.495, 0.9343], ["O", 0.7029, 0.0127, 0.7979], ["O", 0.7964, 0.2273, 0.8497], ["Ta", 0.8173, 0.8642, 0.8693], ["O", 0.5296, 0.0194, 0.656], ["O", 0.8526, 0.1781, 0.9634], ["O", 0.1533, 0.3224, 0.6551], ["Ta", 0.3729, 0.1569, 0.8081], ["O", 0.1154, 0.7758, 0.9094], ["O", 0.3931, 0.7234, 0.7777], ["O", 0.6446, 0.323, 0.6549], ["O", 0.8978, 0.0813, 0.7528], ["Al", 0.0171, 0.3437, 0.6772], ["O", 0.1617, 0.3261, 0.9608], ["O", 0.7844, 0.5842, 0.8066], ["O", 0.6598, 0.8142, 0.9631], ["Al", 0.4868, 0.6454, 0.9425], ["O", 0.155, 0.8268, 0.6564], ["Al", 0.6649, 0.4344, 0.7782], ["O", 0.8452, 0.3543, 0.7012], ["O", 0.7572, 0.6661, 0.8636], ["O", 0.0948, 0.647, 0.7653], ["O", 0.6678, 0.3812, 0.8596], ["O", 0.9715, 0.368, 0.7533], ["Ta", 0.1956, 0.6961, 0.6819], ["O", 0.4893, 0.338, 0.92], ["O", 0.3358, 0.0124, 0.9156], ["O", 0.3459, 0.1882, 0.9627], ["Ta", 0.8372, 0.9345, 0.7854], ["O", 0.6483, 0.8349, 0.6554], ["N", 0.0049, 0.8905, 0.7734], ["Ta", 0.6188, 0.5042, 0.8408], ["O", 0.9829, 0.5439, 0.867], ["O", 0.9203, 0.8652, 0.9092], ["Al", 0.8599, 0.0362, 0.7126], ["O", 0.133, 0.0115, 0.708], ["O", 0.8126, 0.6596, 0.9638], ["Al", 0.6967, 0.7016, 0.7179], ["O", 0.2033, 0.1675, 0.9116], ["O", 0.6543, 0.5303, 0.705], ["O", 0.1548, 0.3559, 0.862], ["N", 0.2766, 0.6521, 0.8427], ["O", 0.1823, 0.217, 0.7559], ["N", 0.6817, 0.0243, 0.7046], ["Ta", 0.9588, 0.51, 0.7283], ["O", 0.8288, 0.5473, 0.754], ["O", 0.329, 0.3158, 0.7027], ["O", 0.6728, 0.888, 0.8801]]}, "structure_after_r2scan": {"lattice_angstrom": [[9.228, 5.328, 0.0], [-9.228, 5.328, 0.0], [0.0, 0.0, 44.312]], "sites_fractional": [["Si", 0.0057, 0.502, 0.618], ["Si", 0.166, 0.8343, 0.6187], ["Si", 0.007, 0.0038, 0.6189], ["Si", 0.1681, 0.3339, 0.618], ["Si", 0.3376, 0.6718, 0.6181], ["Si", 0.3347, 0.1717, 0.6192], ["Si", 0.5029, 0.5011, 0.6179], ["Si", 0.6662, 0.8336, 0.6185], ["Si", 0.505, 0.0033, 0.6183], ["Si", 0.6652, 0.3351, 0.6179], ["Si", 0.8397, 0.6758, 0.6209], ["Si", 0.8366, 0.1743, 0.6178], ["C", 0.1691, 0.6702, 0.604], ["C", 0.3355, 0.0024, 0.6062], ["C", 0.1692, 0.1692, 0.6038], ["C", 0.3353, 0.5025, 0.6049], ["C", 0.503, 0.8373, 0.6036], ["C", 0.5006, 0.3344, 0.6034], ["C", 0.6702, 0.6692, 0.6049], ["C", 0.8365, 0.0034, 0.6063], ["C", 0.6686, 0.1698, 0.6039], ["C", 0.8362, 0.5038, 0.6064], ["C", 0.0035, 0.8374, 0.604], ["C", 0.0032, 0.3359, 0.6033], ["Si", 0.1669, 0.6673, 0.5616], ["Si", 0.3334, 0.0002, 0.5623], ["Si", 0.1671, 0.1669, 0.5616], ["Si", 0.3335, 0.5003, 0.5619], ["Si", 0.5003, 0.8339, 0.5614], ["Si", 0.4997, 0.3332, 0.5614], ["Si", 0.6676, 0.667, 0.5621], ["Si", 0.834, 0.0005, 0.5623], ["Si", 0.6668, 0.167, 0.5615], ["Si", 0.8337, 0.501, 0.5625], ["Si", 0.0005, 0.8338, 0.5618], ["Si", 0.0005, 0.3336, 0.5613], ["C", 0.1667, 0.5, 0.5475], ["C", 0.3333, 0.8333, 0.5475], ["C", 0.1667, 1.0, 0.5475], ["C", 0.3333, 0.3333, 0.5475], ["C", 0.5, 0.6667, 0.5475], ["C", 0.5, 0.1667, 0.5475], ["C", 0.6667, 0.5, 0.5475], ["C", 0.8333, 0.8333, 0.5475], ["C", 0.6667, 1.0, 0.5475], ["C", 0.8333, 0.3333, 0.5475], ["C", 0.0, 0.6667, 0.5475], ["C", 0.0, 0.1667, 0.5475], ["Si", 0.1667, 0.5, 0.5048], ["Si", 0.3333, 0.8333, 0.5048], ["Si", 0.1667, 1.0, 0.5048], ["Si", 0.3333, 0.3333, 0.5048], ["Si", 0.5, 0.6667, 0.5048], ["Si", 0.5, 0.1667, 0.5048], ["Si", 0.6667, 0.5, 0.5048], ["Si", 0.8333, 0.8333, 0.5048], ["Si", 0.6667, 1.0, 0.5048], ["Si", 0.8333, 0.3333, 0.5048], ["Si", 0.0, 0.6667, 0.5048], ["Si", 0.0, 0.1667, 0.5048], ["C", 0.1667, 0.6667, 0.4906], ["C", 0.3333, 0.0, 0.4906], ["C", 0.1667, 0.1667, 0.4906], ["C", 0.3333, 0.5, 0.4906], ["C", 0.5, 0.8333, 0.4906], ["C", 0.5, 0.3333, 0.4906], ["C", 0.6667, 0.6667, 0.4906], ["C", 0.8333, 0.0, 0.4906], ["C", 0.6667, 0.1667, 0.4906], ["C", 0.8333, 0.5, 0.4906], ["C", 0.0, 0.8333, 0.4906], ["C", 0.0, 0.3333, 0.4906], ["Si", 0.1667, 0.6667, 0.448], ["Si", 0.3333, 0.0, 0.448], ["Si", 0.1667, 0.1667, 0.448], ["Si", 0.3333, 0.5, 0.448], ["Si", 0.5, 0.8333, 0.448], ["Si", 0.5, 0.3333, 0.448], ["Si", 0.6667, 0.6667, 0.448], ["Si", 0.8333, 0.0, 0.448], ["Si", 0.6667, 0.1667, 0.448], ["Si", 0.8333, 0.5, 0.448], ["Si", 0.0, 0.8333, 0.448], ["Si", 0.0, 0.3333, 0.448], ["C", 1.0, 0.5, 0.4339], ["C", 0.1667, 0.8333, 0.4339], ["C", 0.0, 0.0, 0.4339], ["C", 0.1667, 0.3333, 0.4339], ["C", 0.3333, 0.6667, 0.4339], ["C", 0.3333, 0.1667, 0.4339], ["C", 0.5, 0.5, 0.4339], ["C", 0.6667, 0.8333, 0.4339], ["C", 0.5, 1.0, 0.4339], ["C", 0.6667, 0.3333, 0.4339], ["C", 0.8333, 0.6667, 0.4339], ["C", 0.8333, 0.1667, 0.4339], ["Si", 1.0, 0.5, 0.3912], ["Si", 0.1667, 0.8333, 0.3912], ["Si", 0.0, 0.0, 0.3912], ["Si", 0.1667, 0.3333, 0.3912], ["Si", 0.3333, 0.6667, 0.3912], ["Si", 0.3333, 0.1667, 0.3912], ["Si", 0.5, 0.5, 0.3912], ["Si", 0.6667, 0.8333, 0.3912], ["Si", 0.5, 1.0, 0.3912], ["Si", 0.6667, 0.3333, 0.3912], ["Si", 0.8333, 0.6667, 0.3912], ["Si", 0.8333, 0.1667, 0.3912], ["C", 0.1667, 0.6667, 0.3769], ["C", 0.3333, 0.0, 0.3769], ["C", 0.1667, 0.1667, 0.3769], ["C", 0.3333, 0.5, 0.3769], ["C", 0.5, 0.8333, 0.3769], ["C", 0.5, 0.3333, 0.3769], ["C", 0.6667, 0.6667, 0.3769], ["C", 0.8333, 0.0, 0.3769], ["C", 0.6667, 0.1667, 0.3769], ["C", 0.8333, 0.5, 0.3769], ["C", 0.0, 0.8333, 0.3769], ["C", 0.0, 0.3333, 0.3769], ["H", 0.1667, 0.6667, 0.3528], ["H", 0.3333, 0.0, 0.3528], ["H", 0.1667, 0.1667, 0.3528], ["H", 0.3333, 0.5, 0.3528], ["H", 0.5, 0.8333, 0.3528], ["H", 0.5, 0.3333, 0.3528], ["H", 0.6667, 0.6667, 0.3528], ["H", 0.8333, 0.0, 0.3528], ["H", 0.6667, 0.1667, 0.3528], ["H", 0.8333, 0.5, 0.3528], ["H", 0.0, 0.8333, 0.3528], ["H", 0.0, 0.3333, 0.3528], ["Si", 0.0005, 0.495, 0.9994], ["Si", 0.1631, 0.8285, 0.0017], ["Si", 0.9911, 0.9906, 0.9989], ["Si", 0.163, 0.3279, 0.9993], ["Si", 0.3328, 0.669, 0.9978], ["Si", 0.3308, 0.1651, 0.9998], ["Si", 0.4951, 0.4958, 0.0023], ["Si", 0.663, 0.8302, 0.0003], ["Si", 0.4944, 0.9981, 0.9982], ["Si", 0.6624, 0.3305, 0.0006], ["Si", 0.8287, 0.6608, 0.0013], ["Si", 0.8326, 0.1636, 0.9996], ["C", 0.1655, 0.6633, 0.0141], ["C", 0.3304, 0.9985, 0.0139], ["C", 0.1617, 0.1608, 0.0128], ["C", 0.3286, 0.4984, 0.0133], ["C", 0.4981, 0.8339, 0.0132], ["C", 0.4967, 0.3305, 0.0152], ["C", 0.6632, 0.6635, 0.015], ["C", 0.829, 0.9961, 0.0142], ["C", 0.6629, 0.1632, 0.0127], ["C", 0.8321, 0.4959, 0.0136], ["C", 0.9963, 0.828, 0.0143], ["C", 0.9992, 0.3295, 0.0147], ["Si", 0.1668, 0.6655, 0.0566], ["Si", 0.3332, 0.0001, 0.0566], ["Si", 0.1653, 0.1653, 0.0562], ["Si", 0.3317, 0.5, 0.0565], ["Si", 0.4997, 0.8339, 0.0563], ["Si", 0.4994, 0.3327, 0.0573], ["Si", 0.6662, 0.6663, 0.0572], ["Si", 0.8325, 0.9994, 0.0566], ["Si", 0.6657, 0.1654, 0.0562], ["Si", 0.8333, 0.4992, 0.0566], ["Si", 0.9993, 0.8324, 0.0569], ["Si", 0.0003, 0.3326, 0.0568], ["C", 0.1667, 0.5, 0.0709], ["C", 0.3333, 0.8333, 0.0709], ["C", 0.1667, 1.0, 0.0709], ["C", 0.3333, 0.3333, 0.0709], ["C", 0.5, 0.6667, 0.0709], ["C", 0.5, 0.1667, 0.0709], ["C", 0.6667, 0.5, 0.0709], ["C", 0.8333, 0.8333, 0.0709], ["C", 0.6667, 1.0, 0.0709], ["C", 0.8333, 0.3333, 0.0709], ["C", 0.0, 0.6667, 0.0709], ["C", 0.0, 0.1667, 0.0709], ["Si", 0.1667, 0.5, 0.1136], ["Si", 0.3333, 0.8333, 0.1136], ["Si", 0.1667, 1.0, 0.1136], ["Si", 0.3333, 0.3333, 0.1136], ["Si", 0.5, 0.6667, 0.1136], ["Si", 0.5, 0.1667, 0.1136], ["Si", 0.6667, 0.5, 0.1136], ["Si", 0.8333, 0.8333, 0.1136], ["Si", 0.6667, 1.0, 0.1136], ["Si", 0.8333, 0.3333, 0.1136], ["Si", 0.0, 0.6667, 0.1136], ["Si", 0.0, 0.1667, 0.1136], ["C", 0.1667, 0.6667, 0.1279], ["C", 0.3333, 0.0, 0.1279], ["C", 0.1667, 0.1667, 0.1279], ["C", 0.3333, 0.5, 0.1279], ["C", 0.5, 0.8333, 0.1279], ["C", 0.5, 0.3333, 0.1279], ["C", 0.6667, 0.6667, 0.1279], ["C", 0.8333, 0.0, 0.1279], ["C", 0.6667, 0.1667, 0.1279], ["C", 0.8333, 0.5, 0.1279], ["C", 0.0, 0.8333, 0.1279], ["C", 0.0, 0.3333, 0.1279], ["Si", 0.1667, 0.6667, 0.1705], ["Si", 0.3333, 0.0, 0.1705], ["Si", 0.1667, 0.1667, 0.1705], ["Si", 0.3333, 0.5, 0.1705], ["Si", 0.5, 0.8333, 0.1705], ["Si", 0.5, 0.3333, 0.1705], ["Si", 0.6667, 0.6667, 0.1705], ["Si", 0.8333, 0.0, 0.1705], ["Si", 0.6667, 0.1667, 0.1705], ["Si", 0.8333, 0.5, 0.1705], ["Si", 0.0, 0.8333, 0.1705], ["Si", 0.0, 0.3333, 0.1705], ["C", 1.0, 0.5, 0.1845], ["C", 0.1667, 0.8333, 0.1845], ["C", 0.0, 0.0, 0.1845], ["C", 0.1667, 0.3333, 0.1845], ["C", 0.3333, 0.6667, 0.1845], ["C", 0.3333, 0.1667, 0.1845], ["C", 0.5, 0.5, 0.1845], ["C", 0.6667, 0.8333, 0.1845], ["C", 0.5, 1.0, 0.1845], ["C", 0.6667, 0.3333, 0.1845], ["C", 0.8333, 0.6667, 0.1845], ["C", 0.8333, 0.1667, 0.1845], ["Si", 1.0, 0.5, 0.2273], ["Si", 0.1667, 0.8333, 0.2273], ["Si", 0.0, 0.0, 0.2273], ["Si", 0.1667, 0.3333, 0.2273], ["Si", 0.3333, 0.6667, 0.2273], ["Si", 0.3333, 0.1667, 0.2273], ["Si", 0.5, 0.5, 0.2273], ["Si", 0.6667, 0.8333, 0.2273], ["Si", 0.5, 1.0, 0.2273], ["Si", 0.6667, 0.3333, 0.2273], ["Si", 0.8333, 0.6667, 0.2273], ["Si", 0.8333, 0.1667, 0.2273], ["C", 0.1667, 0.6667, 0.2415], ["C", 0.3333, 0.0, 0.2415], ["C", 0.1667, 0.1667, 0.2415], ["C", 0.3333, 0.5, 0.2415], ["C", 0.5, 0.8333, 0.2415], ["C", 0.5, 0.3333, 0.2415], ["C", 0.6667, 0.6667, 0.2415], ["C", 0.8333, 0.0, 0.2415], ["C", 0.6667, 0.1667, 0.2415], ["C", 0.8333, 0.5, 0.2415], ["C", 0.0, 0.8333, 0.2415], ["C", 0.0, 0.3333, 0.2415], ["H", 0.1667, 0.6667, 0.2657], ["H", 0.3333, 0.0, 0.2657], ["H", 0.1667, 0.1667, 0.2657], ["H", 0.3333, 0.5, 0.2657], ["H", 0.5, 0.8333, 0.2657], ["H", 0.5, 0.3333, 0.2657], ["H", 0.6667, 0.6667, 0.2657], ["H", 0.8333, 0.0, 0.2657], ["H", 0.6667, 0.1667, 0.2657], ["H", 0.8333, 0.5, 0.2657], ["H", 0.0, 0.8333, 0.2657], ["H", 0.0, 0.3333, 0.2657], ["O", 0.9499, 0.3215, 0.9084], ["Ta", 0.5199, 0.6141, 0.7729], ["O", 0.0167, 0.6761, 0.7062], ["O", 0.1772, 0.4299, 0.794], ["Ta", 0.5195, 0.827, 0.6862], ["O", 0.3432, 0.4833, 0.917], ["O", 0.6454, 0.3322, 0.9634], ["O", 0.5333, 0.6973, 0.7123], ["O", 0.1246, 0.5038, 0.7052], ["O", 0.5366, 0.4585, 0.7601], ["O", 0.1643, 0.8976, 0.8616], ["Ta", 0.6649, 0.1706, 0.6843], ["O", 0.709, 0.266, 0.7865], ["N", 0.7086, 0.7553, 0.7593], ["O", 0.3292, 0.1854, 0.6561], ["Ta", 0.1297, 0.9659, 0.8988], ["O", 0.8618, 0.7066, 0.6567], ["O", 0.9883, 0.1475, 0.8086], ["O", 0.5039, 0.4872, 0.6542], ["Ta", 0.9628, 0.6864, 0.7865], ["O", 0.0107, 0.1864, 0.699], ["O", 0.2863, 0.6902, 0.8976], ["O", 0.8007, 0.4859, 0.9113], ["Al", 0.4869, 0.1586, 0.9357], ["O", 0.8494, 0.8573, 0.7043], ["O", 0.3461, 0.8145, 0.7066], ["Al", 0.9953, 0.85, 0.6809], ["Al", 0.9931, 0.3241, 0.9463], ["O", 0.4504, 0.4832, 0.8612], ["O", 0.2319, 0.1518, 0.8295], ["Ta", 0.5025, 0.3611, 0.6856], ["O", 0.01, 0.0284, 0.8684], ["Al", 0.1631, 0.0261, 0.7469], ["Ta", 0.3022, 0.5109, 0.8748], ["O", 0.3152, 0.0584, 0.7692], ["Al", 0.8147, 0.812, 0.9441], ["O", 0.169, 0.8193, 0.9647], ["O", 0.0998, 0.7081, 0.8183], ["O", 0.6432, 0.6533, 0.9217], ["Ta", 0.2228, 0.6207, 0.8002], ["N", 0.3518, 0.6922, 0.9585], ["Ta", 0.6728, 0.1289, 0.8159], ["O", 0.0088, 0.4807, 0.9633], ["Ta", 0.053, 0.2501, 0.7713], ["O", 0.8416, 0.2065, 0.6548], ["O", 0.8386, 0.8561, 0.8244], ["Ta", 0.2903, 0.8137, 0.9351], ["N", 0.5159, 0.3274, 0.8086], ["O", 0.4855, 0.4922, 0.9647], ["O", 0.5399, 0.2114, 0.7057], ["Al", 0.0907, 0.1721, 0.843], ["O", 0.0339, 0.5001, 0.6547], ["O", 0.033, 0.0083, 0.656], ["O", 0.5579, 0.6128, 0.812], ["Ta", 0.7955, 0.3212, 0.8877], ["Al", 0.1696, 0.1695, 0.6814], ["Al", 0.3084, 0.3041, 0.9363], ["O", 0.4733, 0.0434, 0.8245], ["O", 0.6403, 0.1934, 0.9106], ["Ta", 0.145, 0.7009, 0.867], ["N", 0.344, 0.6954, 0.6565], ["O", 0.9631, 0.9573, 0.9632], ["O", 0.4717, 0.0003, 0.9602], ["Ta", 0.6629, 0.4878, 0.9342], ["O", 0.7008, 0.987, 0.7987], ["O", 0.7874, 0.21, 0.8504], ["Ta", 0.8159, 0.8479, 0.8685], ["O", 0.5276, 0.0123, 0.656], ["O", 0.8499, 0.1736, 0.9635], ["O", 0.1507, 0.3162, 0.655], ["Ta", 0.3692, 0.1355, 0.8078], ["O", 0.1129, 0.7656, 0.9095], ["O", 0.3902, 0.7002, 0.7776], ["O", 0.6415, 0.3167, 0.6549], ["O", 0.8939, 0.062, 0.7527], ["Al", 0.0144, 0.3362, 0.677], ["O", 0.1594, 0.3195, 0.9608], ["O", 0.7812, 0.5604, 0.8074], ["O", 0.658, 0.8089, 0.9629], ["Al", 0.4823, 0.6364, 0.9424], ["O", 0.1498, 0.82, 0.6568], ["Al", 0.6643, 0.4115, 0.7791], ["O", 0.8432, 0.3425, 0.7011], ["O", 0.7527, 0.6485, 0.8638], ["O", 0.0911, 0.6291, 0.766], ["O", 0.6612, 0.3653, 0.8613], ["O", 0.972, 0.3515, 0.7526], ["Ta", 0.1927, 0.6876, 0.6819], ["O", 0.4863, 0.3291, 0.9199], ["O", 0.3346, 0.0046, 0.9151], ["O", 0.3436, 0.1814, 0.9627], ["Ta", 0.8349, 0.9132, 0.7848], ["O", 0.6462, 0.8272, 0.6552], ["N", 0.0065, 0.8741, 0.7727], ["Ta", 0.6151, 0.4862, 0.841], ["O", 0.9799, 0.5305, 0.8682], ["O", 0.9162, 0.8535, 0.9091], ["Al", 0.8578, 0.0283, 0.7123], ["O", 0.1327, 0.003, 0.7073], ["O", 0.8094, 0.6535, 0.9636], ["Al", 0.6986, 0.6953, 0.7167], ["O", 0.1987, 0.1557, 0.9115], ["O", 0.6531, 0.5215, 0.7055], ["O", 0.152, 0.3384, 0.862], ["N", 0.2715, 0.6339, 0.8429], ["O", 0.1805, 0.2008, 0.7562], ["N", 0.679, 0.0157, 0.7043], ["Ta", 0.9576, 0.4961, 0.7283], ["O", 0.8268, 0.5269, 0.7549], ["O", 0.3271, 0.3097, 0.7027], ["O", 0.6717, 0.8771, 0.8759]]}, "definitions": "The barrier for holes is the channel's valence edge less the insulator's, and that for electrons is the insulator's conduction edge less the channel's. By our own rule, the glass's valence edge passes over one filled level for every 20 anions, which in oxides usually puts it 0.2 to 0.7 eV under the highest, and with nitrogen can put it further. Its conduction edge passes over up to as many empty levels that are spread over fewer than ten atoms.", "run_times": ["r²SCAN and HSE06 on the channel's crystal (8 atoms): 8 s on 16 vCPUs (Intel Xeon).", "melt, quench and vibrations of the glass with PET-MAD, 6 runs (105 atoms): 2,579 to 3,092 s each on 4 vCPUs (AMD EPYC).", "r²SCAN relaxation of the glass in the DFT code, 6 runs (105 atoms): 155 to 717 s each on 16 vCPUs (AMD EPYC, Intel Xeon).", "levels of the glass in the DFT code, once with HSE06 and twice with dielectric-dependent PBE0, 6 runs (105 atoms): 257 to 639 s each on 16 vCPUs (AMD EPYC, Intel Xeon).", "melt and quench of the insulator on the channel with PET-MAD, 10 runs (279 atoms): 1,006 to 2,293 s each on 16 vCPUs (AMD EPYC).", "r²SCAN relaxation of the stack in the DFT code, 10 runs (375 atoms): 173 to 444 s each on 16 vCPUs (AMD EPYC, Intel Xeon)."]}